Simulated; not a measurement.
{"film": "amorphous In–Ga oxide (In:Ga = 1:2)", "defect": "one N in place of an O", "series": "N atoms in place of O in amorphous In–Ga oxide (In:Ga = 1:2), from site to site", "method": "Plane-wave PAW DFT in our DFT code, at the one k-point (¼, ¼, ¼) and at the film's own fixed lattice. r²SCAN found the structures, with the middle of a smooth cutoff at 330 eV in the searches and then at 540 eV. HSE06, DD-PBE0 and HISS are single points at those structures, at 510 eV. DD-PBE0 has 1/ε∞ = 0.284 of exact exchange, by the film's calculated ε∞, and HISS is a double range-separated hybrid. An even number of electrons was relaxed without spin, and then tested for a lower magnetic state in r²SCAN, but not in the hybrids. \"HSE06, relaxed\" is no single point, but has each structure converged again in HSE06. At each charge DFT relaxed starting structures about the site. Where a first round of those gave a form of the wanted sort, with an even number of electrons, a learned potential proposed more. The lowest form of that sort was taken, which needn't be the lowest in the cell. Where hops were searched, it then settled, step by step, into any lower minimum that it reaches with its charge kept, either over less than 0.2 eV or, if that minimum is no hop away, by a way no higher than its lowest hop. The film wasn't annealed about it. At −1 it's the ion N³⁻ at the chosen O's site, or within 2.5 Å of it. At 0 that N has one hole, and at +1 it's bonded to a neighbouring O, wherever the two then lie. A lone N with two holes, or one that is bonded to several O, wasn't searched. A single hole counts as trapped if two atoms have at least 0.45 of its spin in r²SCAN, by Hirshfeld's moments. r²SCAN tends to spread a hole, and to distort the film too little about it. It may find none where a hybrid would, and the hybrids' single points may bind one too weakly. That, or a missed form, would make the correlation energy U too low. A formation energy has the Fermi level at the same method's conduction edge, counts N from ½N₂ and O from ½O₂ at rest, and has Kumagai and Oba's correction for a charge's images. A level (q/q′) is the Fermi level at which those charges' lowest forms tie. Unless they say otherwise, levels are counted from the same method's conduction edge in the perfect cell, with its atoms at rest, so a positive one is in the band. The valence edge is that cell's highest filled level, and a level under it means that the holes would rather be in the band. Two charges' forms may lie at different places, and what is calculated from both then includes the energy of that move. The edges are from a 2×2×2 mesh through Γ. Electrons that spread over more than a quarter of the atoms are the band's, and give no value. Atoms' charges and spins, lengths and harmonic wavenumbers are r²SCAN's, the last with all but the defect's own atoms held. A free energy adds the ideal gases, those atoms' modes and an O₂'s spin states, less the chosen O's three modes for each O of the film that those atoms include or replace, and no other change in the film's vibrations or edges. To see whether the glass itself had relaxed, each of r²SCAN's forms was undone and relaxed, which can miss a gain. A form one hop away wasn't, and may include one. It's the end of a hop that was recorded, and others may end lower. In, Ga and Zn count as bonded to O, F or N within 2.65, 2.35 and 2.5 Å, and to Cl within 0.35 more. Two anions are bonded within 2.1 Å, or 2.3 with Cl. A metal's count of O leaves out an added O₂. Its bond to O is broken or made if it passes that length by 0.15 Å on both sides. Coordinates are in Å from the middle of the defect's anions, or from the O that has most of a lone hole, as are a form's distances to the chosen site and to other forms. The film's change leaves out any atom that is added or taken out, with its bonds.", "film's_making": "The film is modelled by 8 cubic, periodic and stoichiometric cells of 180 atoms, with no surface and no hydrogen of their own. A learned potential cooled each from a melt, at 10 K/ps from 1,900 to 700 K, at no pressure. r²SCAN relaxed the cells to zero pressure, though a cube keeps a shear stress of about 1 GPa, and aged them: it put a vacancy (neutral, and +2) or a proton at each O, or a hydride beside each metal atom, relaxed, undid that and relaxed again, and kept any form that was over 0.04 eV lower with no O–O or metal–metal bond. A wider search can still find lower ones. A sputtered or ALD film isn't made so, and its structure may differ.", "known_errors": "At 30 sites of ten such defects in three compositions, r²SCAN's search was repeated with up to twice the starts and other random shakes. Of their 55 forms, 51 kept their energy within 0.05 eV. The other four differed by 0.3 to 0.5 eV (20 to 35% of r²SCAN's mean gap), two each way, so a search can miss a lower form. In cells four times as large, relaxed again in r²SCAN at the lower cutoff and with no new search, 55 formation energies moved by 0.13 eV, and 39 levels by 0.12 (root mean squares; both about 9% of that gap). Those of charged added O, of two holes and of two trapped electrons moved by up to 0.5. At the same structures, 16 r²SCAN levels differed in VASP by 0.04 eV, and 47 formation energies by 0.08 (root mean squares; 3 and 6% of that gap). From each method's conduction edge, 27 two-electron levels of added O, and of N, F or Cl in an O's place, lay on average 0.60 eV higher in r²SCAN than in the RPA with G₀W₀'s edge, and 0.42 higher in HSE06 (20 and 14% of G₀W₀'s gap). DD-PBE0's and HISS's differed from the RPA's by 2 and 4% of it (root mean squares).", "lab_check": "No energy or level of this defect in an amorphous film was compared with a measurement, so those and their trends with composition are unchecked. In crystals, the enthalpies of making Zn₃N₂, GaN and InN from their metals' oxides and N₂, with O₂ given off, were compared with measured ones, at 298 K and with r²SCAN's harmonic modes. HSE06's were 8% too low (0.39 eV for each N; a root mean square), which misses our bar of 0.2 eV, DD-PBE0's 8%, r²SCAN's 6% and HISS's 3%. HSE06's changes between metals were off by 22% of the measured changes, within our bar of 50%. In crystalline ZnO, the (0/−1) level's depth under the conduction edge was compared with a measured optical threshold. HSE06's was 45% too shallow (0.95 eV), which misses our bar of 0.3 eV, r²SCAN's 72%, DD-PBE0's 30% and HISS's 27%, though a threshold can overstate a level's depth. There HSE06 puts most of the neutral form's hole on N, as is observed. The level's change between oxides is unchecked. HSE06's gap of amorphous InGaZnO₄ is 21% under measured ones, and DD-PBE0's and HISS's are 8 to 9% over.", "cell": {"atoms": "In24 Ga48 O108", "side_Å": 13.07, "film's_density_g/cm³": 5.82}, "site": "cell 6, site 160 (InGa3), an O that was chosen at random, apart from its cell's others", "that_O_in_the_perfect_film": {"its_metals_(and_how_many_O_each_has)": "Ga at 1.90 Å (4 O), Ga at 1.90 Å (4 O), Ga at 1.97 Å (5 O), In at 2.54 Å (6 O)", "Bader_charge_e": -1.32, "electron's_potential_energy_over_the_mean_at_O_eV": -0.65, "atoms_within_3.5_Å_of_it_xyz": "O 0.00 0.00 0.00; Ga -0.77 0.40 1.69; Ga -0.42 1.32 -1.31; Ga 1.96 -0.09 0.17; In -0.72 -2.17 -1.10; O 2.17 0.17 -1.63; O -1.26 -0.61 -2.36; O 1.97 1.14 1.57; O 0.08 -2.78 0.77; O 0.53 2.82 -0.52; O -2.25 1.63 -1.11; O -0.60 2.23 1.92; O 0.14 -0.55 2.97; O -2.49 -0.14 1.74; Ga 1.16 2.76 1.25; O 2.74 -1.59 0.87; O 1.14 -2.41 -1.99; O 0.14 1.57 -3.06"}, "cell's_gap_eV": {"r²SCAN": 1.98, "HSE06": 3.03, "DD-PBE0": 4.06, "HISS": 4.0, "HSE06, relaxed": 3.09}, "calculated_static_permittivity_in_the_correction": 12.8, "charges": [{"charge": "+1", "starting_structures": "33", "it_is": "N bonded to an O", "bonds": ["O–N at 1.496 Å"], "its_anions": [{"atom": "O", "its_metals_(and_how_many_O_each_has)": "In at 2.07 Å (6 O), In at 2.23 Å (6 O)", "Bader_charge_e": -0.89}, {"atom": "N", "its_metals_(and_how_many_O_each_has)": "Ga at 1.93 Å (3 O), Ga at 1.96 Å (3 O), Ga at 1.98 Å (3 O)", "Bader_charge_e": -0.93}], "from_the_chosen_site_Å": 1.01, "film's_change": {"furthest_move": "O by 1.26 Å", "move_over_0.5_Å": "1 O and 1 In", "bonds_broken": "1 Ga–O", "bonds_made": "1 In–O"}, "atoms_within_3.5_Å_xyz": "O -0.45 -0.39 -0.46; N 0.45 0.39 0.46; Ga 0.30 1.99 -0.61; Ga -0.18 0.68 2.28; In -0.01 -2.41 -0.38; Ga 2.39 0.02 0.68; O -1.54 2.04 -0.46; In -2.43 0.27 -1.25; O 1.84 -2.04 -1.25; O 0.74 -2.50 1.57; O 2.91 0.49 -1.00; O -1.90 0.17 2.47; O 0.86 1.90 -2.39", "its_own_atoms'_wavenumbers_cm⁻¹": [853, 657, 638, 545, 374, 193], "formation_energy_eV": {"r²SCAN": 5.79, "HSE06": 5.86, "DD-PBE0": 6.32, "HISS": 6.43, "HSE06, relaxed": 5.88}, "of_which_the_images'_correction_in_r²SCAN_eV": 0.1, "to_add_for_a_free_energy_eV": {"against": "1 bar of N₂ and 0.2 bar of O₂"}}, {"charge": "0", "starting_structures": "8, of which 1 shared their charge with a band, or had no bond to hold it", "its_anions": [{"atom": "N", "its_metals_(and_how_many_O_each_has)": "Ga at 1.90 Å (3 O), Ga at 1.90 Å (3 O), Ga at 1.95 Å (4 O)", "Bader_charge_e": -1.23, "spin": 0.69}], "atoms_with_at_least_0.1_of_the_hole's_spin": [{"atom": "N", "its_metals_(and_how_many_O_each_has)": "Ga at 1.90 Å (3 O), Ga at 1.90 Å (3 O), Ga at 1.95 Å (4 O)", "Bader_charge_e": -1.23, "spin": 0.69, "is_the_defect's_own_atom": true}], "from_the_chosen_site_Å": 0.13, "film's_change": {"furthest_move": "In by 0.14 Å"}, "atoms_within_3.5_Å_xyz": "N 0.00 0.00 0.00; Ga -0.87 0.26 1.67; Ga -0.49 1.28 -1.32; Ga 1.93 -0.23 0.09; O 1.91 1.03 1.51; O 2.19 0.04 -1.70; In -0.80 -2.41 -1.20; O -1.33 -0.77 -2.36; O 0.46 2.78 -0.53; O -0.68 2.11 1.93; O -0.02 -2.86 0.72; O -2.33 1.53 -1.17; O 0.05 -0.65 2.98; Ga 1.05 2.64 1.23; O -2.60 -0.26 1.75; O 2.70 -1.72 0.81; O 0.08 1.46 -3.08; O 1.09 -2.52 -2.04", "formation_energy_eV": {"r²SCAN": 4.74, "HSE06": 4.82, "DD-PBE0": 4.83, "HISS": 4.9, "HSE06, relaxed": 4.82}}, {"charge": "−1", "starting_structures": "25", "it_is": "a nitride ion", "its_anions": [{"atom": "N", "its_metals_(and_how_many_O_each_has)": "Ga at 1.89 Å (3 O), Ga at 1.90 Å (3 O), Ga at 1.91 Å (3 O), In at 2.23 Å (5 O)", "Bader_charge_e": -1.62}], "from_the_chosen_site_Å": 0.21, "film's_change": {"furthest_move": "O by 0.58 Å", "move_over_0.5_Å": "1 O"}, "atoms_within_3.5_Å_xyz": "N 0.00 0.00 0.00; Ga -0.28 1.51 -1.11; Ga -0.68 0.43 1.72; Ga 1.89 -0.12 0.27; In -0.58 -1.93 -0.95; O 2.42 0.19 -1.46; O 0.26 -2.77 0.87; O -2.14 1.71 -1.07; O 2.13 1.19 1.64; O 0.69 2.97 -0.38; O -2.42 -0.03 1.91; O -1.42 -0.86 -2.60; O -0.46 2.29 2.04; O 0.24 -0.45 3.07; O 1.26 -2.31 -1.87; O 0.26 1.56 -2.90; O 2.87 -1.49 1.00; Ga 1.31 2.82 1.38", "its_own_atoms'_wavenumbers_cm⁻¹": [676, 657, 570], "highest_filled_Kohn–Sham_level,_where_it's_over_the_valence_edge_and_lies_at_the_defect,_from_the_conduction_edge_eV": {"HISS": -3.63}, "formation_energy_eV": {"r²SCAN": 3.2, "HSE06": 2.92, "DD-PBE0": 2.49, "HISS": 2.61, "HSE06, relaxed": 2.89}, "of_which_the_images'_correction_in_r²SCAN_eV": 0.12, "to_add_for_a_free_energy_eV": {"against": "1 bar of N₂ and 0.2 bar of O₂", "100 °C": -0.04}}], "between_the_charges'_forms_in_r²SCAN_Å": {"+1 and 0": 1.1, "+1 and −1": 0.8, "0 and −1": 0.3}, "levels_from_the_conduction_edge_eV": {"(+1/−1)": {"r²SCAN": -1.3, "HSE06": -1.47, "DD-PBE0": -1.92, "HISS": -1.91, "HSE06, relaxed": -1.5}, "(+1/0)": {"r²SCAN": -1.06, "HSE06": -1.04, "DD-PBE0": -1.49, "HISS": -1.53, "HSE06, relaxed": -1.07}, "(0/−1)": {"r²SCAN": -1.54, "HSE06": -1.9, "DD-PBE0": -2.34, "HISS": -2.3, "HSE06, relaxed": -1.93}}, "those_levels_over_the_valence_edge_eV": {"(+1/−1)": {"r²SCAN": 0.68, "HSE06": 1.56, "DD-PBE0": 2.15, "HISS": 2.09, "HSE06, relaxed": 1.59}, "(+1/0)": {"r²SCAN": 0.92, "HSE06": 2.0, "DD-PBE0": 2.57, "HISS": 2.48, "HSE06, relaxed": 2.02}, "(0/−1)": {"r²SCAN": 0.44, "HSE06": 1.13, "DD-PBE0": 1.73, "HISS": 1.71, "HSE06, relaxed": 1.16}}, "correlation_energy_U,_the_second_electron's_level_less_the_first's_eV": {"r²SCAN": -0.48, "HSE06": -0.86, "DD-PBE0": -0.85, "HISS": -0.77, "HSE06, relaxed": -0.86}, "stablest_of_these_charges_at_the_conduction_edge,_before_any_hop": {"r²SCAN": "−1", "HSE06": "−1", "DD-PBE0": "−1", "HISS": "−1", "HSE06, relaxed": "−1"}, "those_methods_agree_on_it": true, "formation_energy_of_this_site's_bare_vacancy,_before_any_settling_elsewhere,_by_charge_eV": {"+2": {"r²SCAN": 4.33, "HSE06": 4.6, "DD-PBE0": 5.56, "HISS": 5.89, "HSE06, relaxed": 4.65}, "0": {"r²SCAN": 4.77, "HSE06": 4.59, "DD-PBE0": 4.68, "HISS": 5.09, "HSE06, relaxed": 4.59}}, "energy_of_filling_it_from_½N₂,_with_electrons_at_the_conduction_edge_eV": {"from charge 0 to −1": {"r²SCAN": -1.57, "HSE06": -1.67, "DD-PBE0": -2.19, "HISS": -2.48, "HSE06, relaxed": -1.7}, "from charge +2 to −1": {"r²SCAN": -1.14, "HSE06": -1.68, "DD-PBE0": -3.07, "HISS": -3.29, "HSE06, relaxed": -1.77}}, "note_on_the_runs": "A run of rough relaxations has up to four, with the time of all and the steps of the longest.", "run_times": ["rough r²SCAN relaxations of a search, in our DFT code, 28 runs (180 atoms): 81 to 906 s each on 4 vCPUs (AMD EPYC, Intel Xeon).", "relaxations with a learned potential, and not DFT, 2 runs (180 atoms): 5 s each on one shared H100.", "r²SCAN relaxation and single point, in our DFT code, 4 runs (180 atoms): 169 to 266 s each on 8 vCPUs (AMD EPYC).", "single points in HSE06, DD-PBE0, HISS, with the search for lower states, in our DFT code, 3 runs (180 atoms): 40 to 92 s each on one H100.", "HSE06 relaxation and single point, in our DFT code, 4 runs (180 atoms): 22 to 47 s each on one H100.", "r²SCAN force constants by finite differences, in our DFT code, 3 runs (180 atoms): 397 to 534 s each on 8 vCPUs (AMD EPYC, Intel Xeon).", "the molecule N₂ in each method, with its modes, in our DFT code (2 atoms): 132 s on 8 vCPUs (AMD EPYC).", "the molecule O₂ in each method, in our DFT code (2 atoms): 44 s on one H200.", "single points in HSE06, DD-PBE0, HISS, with the search for lower states, in our DFT code (180 atoms): 1,153 s on 16 vCPUs (Intel Xeon).", "single points in r²SCAN, HSE06, DD-PBE0, HISS, with the search for lower states, in our DFT code (180 atoms): 3,346 s on 32 vCPUs (AMD EPYC).", "single points in HSE06, with the search for lower states, in our DFT code (180 atoms): 42 s on one H100."]}